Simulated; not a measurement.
{"formula": "C12H12Cl4Cu2N6", "space_group": "C2/c", "property": "surface energy and band edges", "of": {"face": "(0 0 1)", "termination": "H, with CH at 1.02 Å, H (out of CuH) at 1.35 Å, C (out of C2H) at 1.58 Å, C at 1.74 Å, Cl at 2.05 Å, N at 2.82 Å, C at 3.02 Å, CH (out of C2H) at 3.57 Å, Cu (out of CuH) at 3.85 Å, C at 4.91 Å and NH2Cl at 5.31 Å beneath it as cut"}, "method": {"name": "r²SCAN+rVV10 on a slab, with HSE06 for the band edges that are marked so", "program": "dft", "known_error": "Magnets with a gap are untested, and on ten faces of other crystals ionisation energies were on average 0.8 eV too low in r²SCAN and 0.4 eV off in HSE06, and up to 1.7 and 1.1 too low."}, "notes": ["The slab was started in the crystal's magnetic order, and no other was tried at the face.", "Layers, chains or molecules can stay where the learned potential left them, with forces under the limit, so the outer atoms' moves are unsure.", "The moments are sizes, for each element's outermost atoms, however deep those lie. Each is within a sphere whose radius is about 0.4 of its atom's shortest bond, so a change in that bond at the face changes the value by that alone.", "The cut isn't flat, but goes round some atoms.", "The cut breaks 3.3 Cu–Cl (2.72 Å) bonds per nm², besides 3.3 H–Cl (2.26 Å) contacts, for the two new faces together.", "The slab's atoms weren't shaken in DFT, so any distortion that orders the orbitals at the face may have been missed. In our tests with a U on six faces whose ions have a choice of orbitals, shaking lowered two surface energies, by 12 and 23%.", "The slab is bare and stoichiometric. A learned potential (PET-OMat) chose its cut and starting positions, from which r²SCAN+rVV10 relaxed it, with its middle held. A reconstruction may have been missed.", "The remaining notes are on the crystal's structure and ground state.", "r²SCAN binds monovalent Cu in halides too weakly against divalent Cu and the metal, by 0.3 to 0.5 eV for each Cu atom in our tests against measurement. So it makes the real CuCl, CuBr and CuI unstable, and halides with less Cu too stable.", "Without a U, the gap in r²SCAN+rVV10 of a compound with moments on an open d shell can be several times too narrow.", "r²SCAN+rVV10 can choose the wrong magnetic order, or give one to a crystal that really has none."], "caution": "Some of these results are doubtful; see the notes after them.", "structure": {"cell": {"a": 15.321, "b": 7.832, "c": 15.164, "beta": 115.75}, "sites": [["Cu", "8f", 0.1318, 0.1683, 0.4071], ["C", "8f", 0.0135, 0.1869, 0.6153], ["C", "8f", 0.0303, 0.2968, 0.0699], ["C", "8f", 0.0494, 0.3414, 0.1709], ["C", "8f", 0.0755, 0.2621, 0.9388], ["C", "8f", 0.0776, 0.1682, 0.5734], ["C", "8f", 0.0974, 0.3212, 0.0326], ["N", "8f", 0.0139, 0.281, 0.2997], ["N", "8f", 0.0556, 0.2189, 0.4822], ["N", "8f", 0.1259, 0.4351, 0.2253], ["H", "8f", 0.035, 0.1392, 0.6888], ["H", "8f", 0.1285, 0.2742, 0.9099], ["H", "8f", 0.1477, 0.1085, 0.6126], ["H", "8f", 0.147, 0.4457, 0.2985], ["H", "8f", 0.1668, 0.3814, 0.0751], ["H", "8f", 0.1767, 0.4663, 0.2019], ["Cl", "8f", 0.1801, 0.0419, 0.3029], ["Cl", "8f", 0.2421, 0.4551, 0.4614]], "relaxed_in": "r²SCAN+rVV10", "starting_structure": "a measured one from the Crystallography Open Database", "slab": {"atoms": 216, "thickness_A": 41.0, "surface_cell": {"a": 8.6, "b": 8.6, "gamma": 54.2}}}, "values": {"surface_energy_J_per_m2": 0.26, "ionisation_energy_eV": 5.16, "electron_affinity_eV": 3.93, "ionisation_energy_hse06_eV": 5.9, "electron_affinity_hse06_eV": 3.03, "gap_at_face_eV": 1.23, "tensile_surface_stress_averaged_over_directions_N_per_m": 0.3, "outer_atoms_move_out_from_slab_middle_A": {"H": 0.2}, "moment_within_spheres_of_topmost_atoms_μB": {"Cu": 0.57}, "their_moment_within_spheres_in_the_crystal_μB": {"Cu": 0.59}}, "ground_state": {"method": "r²SCAN+rVV10", "program": "dft", "energy_above_hull_meV_per_atom": 215, "magnetic_order": "antiferromagnetic"}, "notes_on_the_results": {"notes": ["Relaxing moves H atoms by up to 1.5 Å, so the values are of a face that has rearranged, and may no longer end as it was cut.", "Another cut of this face gives 0.26 J/m².", "The remaining notes are on the crystal's structure and ground state.", "Its volume ends 5% smaller than in the measured structure from which it began. The calculation leaves out thermal and zero-point expansion."]}, "run_times": {"this_property": ["The learned potential PET-OMat, first guess at the structure, which DFT may not use (72 atoms): 31 s on 4 vCPUs (Intel Xeon).", "The learned potential PET-OMat, screening and relaxations of candidate slabs, 6 runs: from 9 s (at most 96 atoms) to 6.1 min (at most 200 atoms, 3 faces) on 16 vCPUs (Intel Xeon), summing to 15 min.", "r²SCAN+rVV10 relaxation in a fixed cell, 8 runs (spin-polarised, cell with vacuum): from 2.9 min (144 atoms, 6 k-points, 12 steps) to 9.5 min (216 atoms, 6 k-points, 13 steps) on 16 vCPUs, summing to 40 min.", "r²SCAN+rVV10 single point, 15 runs (spin-polarised): from 20 s (72 atoms, 18 k-points) to 5.7 min (216 atoms, 9 k-points, cell with vacuum) on 16 vCPUs, summing to 25 min.", "r²SCAN+rVV10 single point with band energies, 5 runs (spin-polarised): from 61 s (72 atoms, 12 k-points, bands at 1 k-point) to 11 min (216 atoms, 9 k-points, bands at 20 k-points, cell with vacuum) on 16 vCPUs, summing to 25 min.", "HSE06 single point with band energies (72 atoms, 12 k-points, bands at 4 k-points, spin-polarised): 1.9 min on 32 vCPUs (Intel Xeon).", "HSE06 single point, 4 runs (144 atoms, spin-polarised, cell with vacuum): from 3.1 min (2 k-points) to 9.2 min (4 k-points) on 16 vCPUs (AMD EPYC), summing to 21 min.", "Together these used 35 vCPU-hours.", "These runs were for 4 cuts of its faces together."]}}